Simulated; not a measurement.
{"formula": "C21H14ClFO2", "space_group": "P-1", "property": "Bader charges", "method": {"name": "r²SCAN+rVV10, with Bader's analysis of the density", "program": "our DFT code", "known_error": "In our tests on over 100 crystals, our DFT code's and VASP's mean charges of an element differed by 0.01 e in the median, and by about 0.3 e at most, in perchlorates, where our DFT code's match a calculation with all the electrons."}, "notes": ["Sites are numbered by element in the order of the structure's list, and are given only where an element's atoms differ by 0.05 e or more.", "A Bader charge is not an oxidation state: in a salt it's usually smaller, and in an alloy it also counts how the atoms share the space.", "Our own script averages the atoms' charges, and gives any maximum of the density on a bond between two like atoms of a non-metal or metalloid to those atoms.", "The remaining notes are on the crystal's structure and ground state.", "In a crystal of molecules, the gap in r²SCAN+rVV10 was typically 35 to 45% narrower than by G₀W₀ in our tests."], "values": {"mean_charges_e": {"C": 0.1, "H": 0.08, "O": -1.2, "Cl": -0.24, "F": -0.68}, "charges_of_unlike_sites_e": {"C1": 0.02, "C2": 0.02, "C3": 0.0, "C4": -0.03, "C5": -0.05, "C6": -0.02, "C7": -0.03, "C8": 0.5, "C9": 0.04, "C10": 0.97, "C11": 0.02, "C12": -0.04, "C13": 0.02, "C14": 0.54, "C15": -0.02, "C16": -0.04, "C17": -0.02, "C18": -0.05, "C19": -0.05, "C20": -0.05, "C21": 0.44, "H1": 0.04, "H2": 0.08, "H3": 0.05, "H4": 0.1, "H5": 0.07, "H6": 0.09, "H7": 0.07, "H8": 0.11, "H9": 0.08, "H10": 0.1, "H11": 0.05, "H12": 0.08, "H13": 0.14, "H14": 0.09}, "mean_basin_volumes_Å3": {"C": 10.6, "H": 6.3, "O": 15.1, "Cl": 28.9, "F": 16.2}}, "structure": {"cell": {"a": 8.776, "b": 9.519, "c": 11.296, "alpha": 101.63, "beta": 103.09, "gamma": 113.5}, "sites": [["C", "2i", -0.0095, 0.061, 0.1819], ["C", "2i", 0.0095, 0.6418, 0.6126], ["C", "2i", 0.0164, 0.1606, 0.1068], ["C", "2i", 0.0421, 0.4941, 0.7597], ["C", "2i", 0.1022, 0.3682, 0.9335], ["C", "2i", 0.1155, 0.6132, 0.705], ["C", "2i", 0.142, 0.5961, 0.2804], ["C", "2i", 0.1353, 0.0559, 0.2572], ["C", "2i", 0.173, 0.4512, 0.4268], ["C", "2i", 0.1665, 0.4681, 0.855], ["C", "2i", 0.1859, 0.2551, 0.106], ["C", "2i", 0.2202, 0.3528, 0.0231], ["C", "2i", 0.2503, 0.5699, 0.3743], ["C", "2i", 0.3059, 0.1514, 0.2613], ["C", "2i", 0.3307, 0.2505, 0.1859], ["C", "2i", 0.3355, 0.1021, 0.6391], ["C", "2i", 0.3879, 0.9849, 0.6039], ["C", "2i", 0.3989, 0.2006, 0.7667], ["C", "2i", 0.4366, 0.9415, 0.1735], ["C", "2i", 0.4894, 0.8235, 0.1399], ["C", "2i", 0.4956, 0.0343, 0.3022], ["H", "2i", 0.0381, 0.6913, 0.0819], ["H", "2i", 0.0664, 0.7336, 0.5702], ["H", "2i", 0.0965, 0.835, 0.9522], ["H", "2i", 0.1396, 1.0129, 0.8166], ["H", "2i", 0.2041, 0.6897, 0.2409], ["H", "2i", 0.258, 0.6826, 0.7358], ["H", "2i", 0.2453, 0.1168, 0.5657], ["H", "2i", 0.3585, 0.4183, 0.0323], ["H", "2i", 0.3413, 0.9092, 0.5048], ["H", "2i", 0.3925, 0.6418, 0.4075], ["H", "2i", 0.352, 0.9622, 0.1007], ["H", "2i", 0.3603, 0.2942, 0.7935], ["H", "2i", 0.4634, 0.3241, 0.188], ["H", "2i", 0.4429, 0.7499, 0.04], ["O", "2i", 0.3252, 0.5327, 0.8675], ["O", "2i", 0.4474, 0.1512, 0.3444], ["Cl", "2i", 0.3046, 0.4191, 0.5462], ["F", "2i", 0.1119, 0.9575, 0.3289]], "relaxed_in": "r²SCAN+rVV10", "starting_structure": "a measured one from the Crystallography Open Database"}, "ground_state": {"method": "r²SCAN+rVV10", "program": "our DFT code", "energy_above_hull_meV_per_atom": 249, "magnetic_order": "none"}, "notes_on_the_results": {"notes": ["The basins leave out 3% of the cell, where the density is under 0.001 electrons per bohr³.", "The remaining notes are on the crystal's structure and ground state.", "Its volume ends 8% smaller than in the measured structure from which it began. The calculation leaves out thermal and zero-point expansion."]}, "run_times": {"this_property": ["Our DFT code, r²SCAN+rVV10 single point with Bader charges (78 atoms, 60 k-points): 66 s on 16 vCPUs (Intel Xeon)."]}}